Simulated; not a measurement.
{"formula": "Rb3NaCu2F9", "space_group": "P-3m1", "property": "band gap", "method": {"name": "HSE06, without phonons or spin–orbit coupling", "program": "dft", "known_error": "In our tests on 44 magnetic insulators of 3d metals, HSE06 missed the measured gap, mostly an edge of absorption, by 0.7 eV on average, and was usually too wide."}, "notes": ["Whether the gap is direct is judged in the zone of the magnetic cell, which is twice as large as the crystal's primitive cell and folds its bands.", "HSE06 can hold up moments and open a false gap in a compound of more than divalent copper that is really a metal.", "The remaining notes are on the crystal's structure and ground state.", "r²SCAN can choose the wrong magnetic order, or give one to a crystal that really has none."], "caution": "The crystal's structure or ground state is in some doubt; see the notes after the results.", "structure": {"cell": {"a": 5.83, "c": 7.197}, "sites": [["Rb", "1a", 0, 0, 0], ["Rb", "2d", "1/3", "2/3", 0.3443], ["Na", "1b", 0, 0, 0.5], ["Cu", "2d", "1/3", "2/3", 0.843], ["F", "3e", 0.5, 0, 0], ["F", "6i", 0.1779, 0.8221, 0.6903]], "relaxed_in": "r²SCAN", "starting_structure": "a calculated one from the Alexandria database"}, "values": {"band_gap_eV": 0.98, "gap_type": "indirect", "least_direct_gap_eV": 1.04}, "ground_state": {"method": "r²SCAN", "program": "dft", "energy_above_hull_meV_per_atom": 24, "band_gap_eV": 0.58, "magnetic_order": "antiferromagnetic"}, "notes_on_the_results": {"notes": ["The remaining notes are on the crystal's structure and ground state.", "In its magnetic order, a distortion strains the crystal by up to 1.8% and shifts atoms by up to 0.05 Å, which is averaged out in the structure that is given."]}, "run_times": {"this_property": ["HSE06 single point with band energies (30 atoms, 18 k-points, bands at 8 k-points, spin-polarised): 87 s on 16 vCPUs (Intel Xeon).", "PBEsol+U single point (30 atoms, 8 k-points, spin-polarised): 9 s on 4 vCPUs (AMD EPYC).", "HSE06 single point (30 atoms, 18 k-points, spin-polarised): 25 s on 16 vCPUs (Intel Xeon).", "Together these used 30 vCPU-minutes."]}}